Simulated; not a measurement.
{"formula": "NbAsO4", "space_group": "Pnna", "property": "refractive index and optical absorption", "method": {"name": "r²SCAN by independent particles, moved to HSE06's gap, without excitons, local fields, phonons or spin–orbit coupling", "program": "dft", "known_error": "In our tests on 54 crystals with direct gaps over 1.2 eV, it missed the refractive index measured below the gap by 3% on average, while Abbe numbers were about a quarter too high, and absorption near the edge was often only half the measured."}, "notes": ["The onsets share the error of HSE06's gap. In our tests on 25 oxides of early transition metals to which it gave 2 to 4 eV, HSE06 missed the measured gap, mostly an edge of absorption, by 0.4 eV on average, and was usually too wide.", "Coordinates of k are in the reciprocal axes of the conventional cell.", "The remaining notes are on the crystal's structure and ground state.", "The gap in r²SCAN is typically 20 to 30% too narrow, by our tests."], "values": {"refractive_index_at_long_wavelengths": 2.22, "electronic_permittivity": 4.92, "refractive_index_at_589_nm": 2.3, "refractive_index_at_589_nm_by_polarisation": {"along a": 2.4, "along b": 2.2, "along c": 2.29}, "birefringence_at_long_wavelengths": 0.181, "birefringence_at_589_nm": 0.198, "abbe_number": 21, "onset_of_direct_absorption_at_1_per_μm_eV": 4.13, "onset_above_band_gap_eV": 0.44, "onset_of_direct_absorption_at_10_per_μm_eV": 4.27, "direct_absorption_at_589_nm_per_μm": 0, "efficiency_of_an_ideal_solar_cell_0.5_μm_thick_by_direct_absorption_percent": 0.0}, "structure": {"cell": {"a": 5.462, "b": 11.742, "c": 5.029}, "sites": [["Nb", "4d", 0.139, 0.25, 0.25], ["As", "4c", 0.25, 0, 0.6487], ["O", "8e", 0.0874, 0.0899, 0.4161], ["O", "8e", 0.1486, 0.7002, 0.5083]], "relaxed_in": "r²SCAN", "starting_structure": "a guess, made by putting other elements into another crystal's structure, and relaxing or resizing it with learned potentials"}, "ground_state": {"method": "r²SCAN", "program": "dft", "energy_above_hull_meV_per_atom": 52, "magnetic_order": "none"}, "notes_on_the_results": {"notes": ["Every transition is moved up by 0.88 eV, which makes the least direct gap 4.07 eV, as in HSE06. The band gap in HSE06 is 3.69 eV, and without phonons nothing is absorbed between the two.", "The transition across r²SCAN's least direct gap, at a point near k = (0.25, 0, 0.29), is weak: its Kane energy 2|p|²/m is 0.02 eV, as a mean over polarisations (0.06 along a, 0.00 along b and 0.01 along c). The first transition at that point whose mean Kane energy is 1 eV or more lies 0.98 eV higher.", "The polarisations' onsets lie close together: their spread, from where one reaches 1 per μm to where all do, is 0.07 eV.", "Up to 11 eV, the mean ε₂, smoothed by 0.1 eV, has a peak of 9.2 at 5.8 eV.", "The remaining notes are on the crystal's structure and ground state.", "Another structure of this formula, one built by analogy with a form of BiNbO₄, in space group P-1, lies 33 meV per atom below the crystal."]}, "run_times": {"this_property": ["HSE06 single point with band energies (24 atoms, 36 k-points, bands at 6 k-points): 39 s on 16 vCPUs (AMD EPYC).", "r²SCAN single point with independent-particle optics (24 atoms, 60 k-points, 30-point k-mesh for the optics, 195 bands, k·p interpolation between the k-points): 1.8 min on 4 vCPUs (AMD EPYC).", "r²SCAN single point with independent-particle optics (24 atoms, 60 k-points, 1 k-point for the optics, 58 empty bands): 29 s on 4 vCPUs (AMD EPYC).", "Together these used 20 vCPU-minutes."]}}